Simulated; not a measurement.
{"material": "amorphous Ga₀.₉B₀.₁O₁.₅ on 4H-SiC", "family": "amorphous insulators on GaN and silicon carbide", "design": {"channel": "4H-SiC", "host": "Ga", "guest": "B", "share": 0.1, "nitrogen": 0}, "what": "one periodic stack of amorphous Ga₀.₉B₀.₁O₁.₅ and 4H-SiC(0001), with two interfaces", "formula": "Ga43B5C120H24O84Si120", "method": "Quenched from the melt with the learned potential PET-MAD, and partly relaxed in r²SCAN with the channel's inner planes held. The barriers use this stack's line-up, HSE06 edges for the channel, and dielectric-dependent PBE0 edges for the vibrating glass. The channel is two mirrored halves, whose backs are capped with hydrogen and face each other across a gap.", "check_against_measurements": {"summary": "Barriers for holes were compared with 18 photoemission values from three groups, mostly of simple oxides on GaN. A change of insulator within one group's values was 0.63 eV off, against 1.03 eV for predicting no change, but among the metal oxides alone it was hardly better than predicting no change. Barriers for electrons failed the same check (1.6 eV off, no better than no change), and oxynitrides, the interface's own dipole and the other properties are unchecked.", "properties": {"barrier for holes": {"bar": "missed, with an error in a change of 0.63 eV, where 0.5 was allowed and predicting no change gives 1.03", "least_change_taken_as_resolved": "0.65 eV"}}, "failed": {"barrier for electrons": "an error in a change of 1.63 eV, against a bar of 0.50 and 1.60 for predicting no change"}}, "known_limit": "Against 12 measured cases on GaN and SiC, ten of this method's conduction edges were within about 0.8 eV, as often high as low. MgO's was about 3 eV too low, and that of an oxide of Al and Ti 1.5 eV too high. So a change in the barrier for electrons between insulators was no better than predicting none.", "caveats": ["By our own rule, a cell is partly crystallised if its cations' strongest Bragg peak is over half a perfect crystal's. Glassy ones have 0.15 to 0.4 of it, and some lie between.", "The hybrid's gaps of these glasses can miss those of real films by about 2 eV either way. Silica's is 9.9 eV against a measured 8.9 (Afanas'ev and Stesmans, 2000), and MgO's barriers on GaN are 2.3 eV for holes and 0.1 for electrons, against a measured 1.2 and 2.8 (Supardan and colleagues, 2019)."], "quench_ps": 13.8, "partly_crystallised": false, "strongest_bragg_peak_of_the_cations": 0.178, "barriers_ev": {"electrons": -0.168, "holes": 2.159}, "r2scan_gap_at_one_k_point_ev": 1.948, "largest_force_left_ev_angstrom": 0.059, "structure_from_learned_potential": {"lattice_angstrom": [[9.228, 5.328, 0.0], [-9.228, 5.328, 0.0], [0.0, 0.0, 46.822]], "sites_fractional": [["Si", 0.0002, 0.5045, 0.585], ["Si", 0.1693, 0.8381, 0.5845], ["Si", 0.0027, 0.0054, 0.5845], ["Si", 0.1679, 0.338, 0.5851], ["Si", 0.3348, 0.67, 0.585], ["Si", 0.3354, 0.1686, 0.5848], ["Si", 0.502, 0.5012, 0.5862], ["Si", 0.6724, 0.8387, 0.5856], ["Si", 0.5026, 0.9994, 0.5855], ["Si", 0.6707, 0.3359, 0.5854], ["Si", 0.8377, 0.672, 0.5856], ["Si", 0.8359, 0.1695, 0.5847], ["C", 0.1677, 0.6698, 0.5716], ["C", 0.3372, 0.0027, 0.5719], ["C", 0.1696, 0.1711, 0.572], ["C", 0.3358, 0.503, 0.5724], ["C", 0.5034, 0.8345, 0.572], ["C", 0.5028, 0.3349, 0.5721], ["C", 0.6689, 0.6696, 0.5729], ["C", 0.8364, 0.0037, 0.5712], ["C", 0.6681, 0.1679, 0.5722], ["C", 0.8345, 0.5035, 0.5719], ["C", 0.0029, 0.8383, 0.5715], ["C", 0.001, 0.3374, 0.5718], ["Si", 0.1666, 0.667, 0.5314], ["Si", 0.3342, 0.0004, 0.5315], ["Si", 0.1671, 0.1674, 0.5315], ["Si", 0.3338, 0.5005, 0.5318], ["Si", 0.5006, 0.8333, 0.5316], ["Si", 0.5005, 0.3336, 0.5317], ["Si", 0.6668, 0.6671, 0.532], ["Si", 0.8337, 0.0004, 0.5313], ["Si", 0.6666, 0.1667, 0.5317], ["Si", 0.8333, 0.5006, 0.5316], ["Si", 0.0003, 0.8341, 0.5314], ["Si", 0.0, 0.3341, 0.5315], ["C", 0.1667, 0.5, 0.5182], ["C", 0.3333, 0.8333, 0.5182], ["C", 0.1667, 1.0, 0.5182], ["C", 0.3333, 0.3333, 0.5182], ["C", 0.5, 0.6667, 0.5182], ["C", 0.5, 0.1667, 0.5182], ["C", 0.6667, 0.5, 0.5182], ["C", 0.8333, 0.8333, 0.5182], ["C", 0.6667, 1.0, 0.5182], ["C", 0.8333, 0.3333, 0.5182], ["C", 0.0, 0.6667, 0.5182], ["C", 0.0, 0.1667, 0.5182], ["Si", 0.1667, 0.5, 0.4777], ["Si", 0.3333, 0.8333, 0.4777], ["Si", 0.1667, 1.0, 0.4777], ["Si", 0.3333, 0.3333, 0.4777], ["Si", 0.5, 0.6667, 0.4777], ["Si", 0.5, 0.1667, 0.4777], ["Si", 0.6667, 0.5, 0.4777], ["Si", 0.8333, 0.8333, 0.4777], ["Si", 0.6667, 1.0, 0.4777], ["Si", 0.8333, 0.3333, 0.4777], ["Si", 0.0, 0.6667, 0.4777], ["Si", 0.0, 0.1667, 0.4777], ["C", 0.1667, 0.6667, 0.4643], ["C", 0.3333, 0.0, 0.4643], ["C", 0.1667, 0.1667, 0.4643], ["C", 0.3333, 0.5, 0.4643], ["C", 0.5, 0.8333, 0.4643], ["C", 0.5, 0.3333, 0.4643], ["C", 0.6667, 0.6667, 0.4643], ["C", 0.8333, 0.0, 0.4643], ["C", 0.6667, 0.1667, 0.4643], ["C", 0.8333, 0.5, 0.4643], ["C", 0.0, 0.8333, 0.4643], ["C", 0.0, 0.3333, 0.4643], ["Si", 0.1667, 0.6667, 0.4239], ["Si", 0.3333, 0.0, 0.4239], ["Si", 0.1667, 0.1667, 0.4239], ["Si", 0.3333, 0.5, 0.4239], ["Si", 0.5, 0.8333, 0.4239], ["Si", 0.5, 0.3333, 0.4239], ["Si", 0.6667, 0.6667, 0.4239], ["Si", 0.8333, 0.0, 0.4239], ["Si", 0.6667, 0.1667, 0.4239], ["Si", 0.8333, 0.5, 0.4239], ["Si", 0.0, 0.8333, 0.4239], ["Si", 0.0, 0.3333, 0.4239], ["C", 1.0, 0.5, 0.4106], ["C", 0.1667, 0.8333, 0.4106], ["C", 0.0, 0.0, 0.4106], ["C", 0.1667, 0.3333, 0.4106], ["C", 0.3333, 0.6667, 0.4106], ["C", 0.3333, 0.1667, 0.4106], ["C", 0.5, 0.5, 0.4106], ["C", 0.6667, 0.8333, 0.4106], ["C", 0.5, 1.0, 0.4106], ["C", 0.6667, 0.3333, 0.4106], ["C", 0.8333, 0.6667, 0.4106], ["C", 0.8333, 0.1667, 0.4106], ["Si", 1.0, 0.5, 0.3702], ["Si", 0.1667, 0.8333, 0.3702], ["Si", 0.0, 0.0, 0.3702], ["Si", 0.1667, 0.3333, 0.3702], ["Si", 0.3333, 0.6667, 0.3702], ["Si", 0.3333, 0.1667, 0.3702], ["Si", 0.5, 0.5, 0.3702], ["Si", 0.6667, 0.8333, 0.3702], ["Si", 0.5, 1.0, 0.3702], ["Si", 0.6667, 0.3333, 0.3702], ["Si", 0.8333, 0.6667, 0.3702], ["Si", 0.8333, 0.1667, 0.3702], ["C", 0.1667, 0.6667, 0.3567], ["C", 0.3333, 0.0, 0.3567], ["C", 0.1667, 0.1667, 0.3567], ["C", 0.3333, 0.5, 0.3567], ["C", 0.5, 0.8333, 0.3567], ["C", 0.5, 0.3333, 0.3567], ["C", 0.6667, 0.6667, 0.3567], ["C", 0.8333, 0.0, 0.3567], ["C", 0.6667, 0.1667, 0.3567], ["C", 0.8333, 0.5, 0.3567], ["C", 0.0, 0.8333, 0.3567], ["C", 0.0, 0.3333, 0.3567], ["H", 0.1667, 0.6667, 0.3339], ["H", 0.3333, 0.0, 0.3339], ["H", 0.1667, 0.1667, 0.3339], ["H", 0.3333, 0.5, 0.3339], ["H", 0.5, 0.8333, 0.3339], ["H", 0.5, 0.3333, 0.3339], ["H", 0.6667, 0.6667, 0.3339], ["H", 0.8333, 0.0, 0.3339], ["H", 0.6667, 0.1667, 0.3339], ["H", 0.8333, 0.5, 0.3339], ["H", 0.0, 0.8333, 0.3339], ["H", 0.0, 0.3333, 0.3339], ["Si", 0.0036, 0.5044, 0.9998], ["Si", 0.1602, 0.8317, 0.9983], ["Si", 0.0061, 0.0093, 0.9997], ["Si", 0.1723, 0.3423, 0.9996], ["Si", 0.3313, 0.6722, 0.0002], ["Si", 0.3389, 0.1748, 0.9998], ["Si", 0.5019, 0.5086, 0.0005], ["Si", 0.6632, 0.8349, 0.9987], ["Si", 0.5024, 0.0057, 0.0002], ["Si", 0.6723, 0.3378, 0.9998], ["Si", 0.8308, 0.6696, 0.0015], ["Si", 0.8363, 0.1703, 0.9993], ["C", 0.1655, 0.6705, 0.0135], ["C", 0.3316, 0.0019, 0.0116], ["C", 0.1722, 0.1739, 0.0132], ["C", 0.3355, 0.5077, 0.0139], ["C", 0.4997, 0.8385, 0.0132], ["C", 0.5052, 0.3399, 0.013], ["C", 0.6663, 0.672, 0.0141], ["C", 0.8343, 0.002, 0.012], ["C", 0.6684, 0.1701, 0.0135], ["C", 0.836, 0.5029, 0.0133], ["C", 0.0004, 0.8386, 0.0131], ["C", 0.0026, 0.3372, 0.0131], ["Si", 0.1662, 0.6672, 0.0537], ["Si", 0.3326, 0.9999, 0.0532], ["Si", 0.1677, 0.168, 0.0536], ["Si", 0.3335, 0.5014, 0.0538], ["Si", 0.5001, 0.8342, 0.0536], ["Si", 0.5011, 0.3345, 0.0536], ["Si", 0.6662, 0.6678, 0.054], ["Si", 0.8333, 0.0, 0.0531], ["Si", 0.667, 0.1672, 0.0538], ["Si", 0.8336, 0.4999, 0.0538], ["Si", 0.0004, 0.8345, 0.0536], ["Si", 0.0005, 0.3341, 0.0535], ["C", 0.1667, 0.5, 0.0671], ["C", 0.3333, 0.8333, 0.0671], ["C", 0.1667, 1.0, 0.0671], ["C", 0.3333, 0.3333, 0.0671], ["C", 0.5, 0.6667, 0.0671], ["C", 0.5, 0.1667, 0.0671], ["C", 0.6667, 0.5, 0.0671], ["C", 0.8333, 0.8333, 0.0671], ["C", 0.6667, 1.0, 0.0671], ["C", 0.8333, 0.3333, 0.0671], ["C", 0.0, 0.6667, 0.0671], ["C", 0.0, 0.1667, 0.0671], ["Si", 0.1667, 0.5, 0.1076], ["Si", 0.3333, 0.8333, 0.1076], ["Si", 0.1667, 1.0, 0.1076], ["Si", 0.3333, 0.3333, 0.1076], ["Si", 0.5, 0.6667, 0.1076], ["Si", 0.5, 0.1667, 0.1076], ["Si", 0.6667, 0.5, 0.1076], ["Si", 0.8333, 0.8333, 0.1076], ["Si", 0.6667, 1.0, 0.1076], ["Si", 0.8333, 0.3333, 0.1076], ["Si", 0.0, 0.6667, 0.1076], ["Si", 0.0, 0.1667, 0.1076], ["C", 0.1667, 0.6667, 0.121], ["C", 0.3333, 0.0, 0.121], ["C", 0.1667, 0.1667, 0.121], ["C", 0.3333, 0.5, 0.121], ["C", 0.5, 0.8333, 0.121], ["C", 0.5, 0.3333, 0.121], ["C", 0.6667, 0.6667, 0.121], ["C", 0.8333, 0.0, 0.121], ["C", 0.6667, 0.1667, 0.121], ["C", 0.8333, 0.5, 0.121], ["C", 0.0, 0.8333, 0.121], ["C", 0.0, 0.3333, 0.121], ["Si", 0.1667, 0.6667, 0.1613], ["Si", 0.3333, 0.0, 0.1613], ["Si", 0.1667, 0.1667, 0.1613], ["Si", 0.3333, 0.5, 0.1613], ["Si", 0.5, 0.8333, 0.1613], ["Si", 0.5, 0.3333, 0.1613], ["Si", 0.6667, 0.6667, 0.1613], ["Si", 0.8333, 0.0, 0.1613], ["Si", 0.6667, 0.1667, 0.1613], ["Si", 0.8333, 0.5, 0.1613], ["Si", 0.0, 0.8333, 0.1613], ["Si", 0.0, 0.3333, 0.1613], ["C", 1.0, 0.5, 0.1747], ["C", 0.1667, 0.8333, 0.1747], ["C", 0.0, 0.0, 0.1747], ["C", 0.1667, 0.3333, 0.1747], ["C", 0.3333, 0.6667, 0.1747], ["C", 0.3333, 0.1667, 0.1747], ["C", 0.5, 0.5, 0.1747], ["C", 0.6667, 0.8333, 0.1747], ["C", 0.5, 1.0, 0.1747], ["C", 0.6667, 0.3333, 0.1747], ["C", 0.8333, 0.6667, 0.1747], ["C", 0.8333, 0.1667, 0.1747], ["Si", 1.0, 0.5, 0.2151], ["Si", 0.1667, 0.8333, 0.2151], ["Si", 0.0, 0.0, 0.2151], ["Si", 0.1667, 0.3333, 0.2151], ["Si", 0.3333, 0.6667, 0.2151], ["Si", 0.3333, 0.1667, 0.2151], ["Si", 0.5, 0.5, 0.2151], ["Si", 0.6667, 0.8333, 0.2151], ["Si", 0.5, 1.0, 0.2151], ["Si", 0.6667, 0.3333, 0.2151], ["Si", 0.8333, 0.6667, 0.2151], ["Si", 0.8333, 0.1667, 0.2151], ["C", 0.1667, 0.6667, 0.2286], ["C", 0.3333, 0.0, 0.2286], ["C", 0.1667, 0.1667, 0.2286], ["C", 0.3333, 0.5, 0.2286], ["C", 0.5, 0.8333, 0.2286], ["C", 0.5, 0.3333, 0.2286], ["C", 0.6667, 0.6667, 0.2286], ["C", 0.8333, 0.0, 0.2286], ["C", 0.6667, 0.1667, 0.2286], ["C", 0.8333, 0.5, 0.2286], ["C", 0.0, 0.8333, 0.2286], ["C", 0.0, 0.3333, 0.2286], ["H", 0.1667, 0.6667, 0.2514], ["H", 0.3333, 0.0, 0.2514], ["H", 0.1667, 0.1667, 0.2514], ["H", 0.3333, 0.5, 0.2514], ["H", 0.5, 0.8333, 0.2514], ["H", 0.5, 0.3333, 0.2514], ["H", 0.6667, 0.6667, 0.2514], ["H", 0.8333, 0.0, 0.2514], ["H", 0.6667, 0.1667, 0.2514], ["H", 0.8333, 0.5, 0.2514], ["H", 0.0, 0.8333, 0.2514], ["H", 0.0, 0.3333, 0.2514], ["O", 0.3316, 0.9897, 0.6645], ["O", 0.8833, 0.9951, 0.8265], ["O", 0.2481, 0.3551, 0.7175], ["O", 0.3223, 0.6882, 0.9653], ["Ga", 0.3182, 0.336, 0.9427], ["O", 0.6708, 0.3367, 0.6209], ["O", 0.0246, 0.0226, 0.9649], ["O", 0.3853, 0.4078, 0.7714], ["O", 0.8484, 0.5219, 0.669], ["O", 0.4696, 0.3533, 0.8548], ["O", 0.8736, 0.3329, 0.9085], ["Ga", 0.1777, 0.8766, 0.7836], ["Ga", 0.953, 0.7553, 0.9415], ["O", 0.4621, 0.4471, 0.9158], ["Ga", 0.9501, 0.949, 0.7944], ["O", 0.1525, 0.1552, 0.6661], ["B", 0.0722, 0.0578, 0.937], ["Ga", 0.1614, 0.1599, 0.7055], ["O", 0.49, 0.0228, 0.7145], ["Ga", 0.5408, 0.3673, 0.8915], ["O", 0.7055, 0.8961, 0.7178], ["Ga", 0.0039, 0.6807, 0.6462], ["O", 0.8347, 0.9392, 0.8863], ["O", 0.9978, 0.8041, 0.8596], ["Ga", 0.1693, 0.6718, 0.936], ["O", 0.0026, 0.3488, 0.662], ["O", 0.0015, 0.6611, 0.9152], ["O", 0.6799, 0.1629, 0.6655], ["O", 0.2541, 0.7737, 0.8592], ["O", 0.1722, 0.0743, 0.8612], ["O", 0.0616, 0.3322, 0.7679], ["O", 0.5005, 0.4872, 0.6209], ["O", 0.0057, 0.0155, 0.62], ["O", 0.195, 0.5553, 0.9078], ["O", 0.6347, 0.8223, 0.9642], ["O", 0.6147, 0.6667, 0.8281], ["O", 0.5156, 0.851, 0.6681], ["Ga", 0.51, 0.1761, 0.9452], ["Ga", 0.0159, 0.6664, 0.7296], ["Ga", 0.915, 0.6239, 0.8788], ["O", 0.9887, 0.5214, 0.8598], ["Ga", 0.1367, 0.6267, 0.8341], ["O", 0.321, 0.1554, 0.7195], ["O", 0.9071, 0.5168, 0.756], ["B", 0.5315, 0.723, 0.8382], ["O", 0.4322, 0.656, 0.8595], ["O", 0.9861, 0.034, 0.7215], ["O", 0.5045, 0.9818, 0.6206], ["O", 0.3242, 0.6714, 0.6199], ["Ga", 0.3414, 0.8334, 0.6458], ["Ga", 0.7094, 0.978, 0.8059], ["O", 0.1879, 0.3544, 0.9654], ["O", 0.1682, 0.6775, 0.6617], ["O", 0.8146, 0.6618, 0.9674], ["O", 0.8387, 0.1767, 0.9649], ["Ga", 0.8444, 0.846, 0.6448], ["Ga", 0.3189, 0.2021, 0.8346], ["Ga", 0.8806, 0.6014, 0.7885], ["Ga", 0.6359, 0.5176, 0.8394], ["Ga", 0.4321, 0.3738, 0.7271], ["B", 0.1647, 0.3719, 0.8386], ["Ga", 0.3594, 0.7143, 0.8887], ["O", 0.8548, 0.6894, 0.6202], ["O", 0.7541, 0.4978, 0.8146], ["O", 0.1327, 0.8083, 0.9631], ["B", 0.8524, 0.868, 0.9076], ["O", 0.1716, 0.1747, 0.9242], ["O", 0.455, 0.2629, 0.8011], ["O", 0.5486, 0.8454, 0.8246], ["O", 0.5393, 0.3342, 0.7533], ["O", 0.1853, 0.4901, 0.8213], ["Ga", 0.3461, 0.0164, 0.7375], ["O", 0.8351, 0.1666, 0.6199], ["O", 0.517, 0.2043, 0.9082], ["O", 0.1754, 0.8476, 0.6196], ["O", 0.362, 0.1935, 0.9643], ["O", 0.1016, 0.329, 0.8637], ["Ga", 0.1819, 0.012, 0.647], ["Ga", 0.6737, 0.0054, 0.6441], ["Ga", 0.0356, 0.4199, 0.8876], ["O", 0.8721, 0.7097, 0.7172], ["O", 0.0851, 0.6994, 0.8026], ["O", 0.3668, 0.0498, 0.8345], ["Ga", 0.8265, 0.3472, 0.6526], ["O", 0.007, 0.5065, 0.9641], ["Ga", 0.7399, 0.5863, 0.6899], ["O", 0.9961, 0.9277, 0.9202], ["O", 0.7169, 0.5227, 0.8764], ["O", 0.3368, 0.1692, 0.6203], ["O", 0.6937, 0.8589, 0.6208], ["Ga", 0.5013, 0.1061, 0.8047], ["O", 0.5059, 0.0134, 0.9639], ["O", 0.9052, 0.7767, 0.7728], ["O", 0.8496, 0.2373, 0.7187], ["O", 0.5208, 0.3075, 0.6745], ["O", 0.8081, 0.9544, 0.7726], ["O", 0.0895, 0.5403, 0.7195], ["Ga", 0.5807, 0.6368, 0.9336], ["Ga", 0.8501, 0.0806, 0.7061], ["Ga", 0.9703, 0.9742, 0.8589], ["O", 0.5136, 0.744, 0.9152], ["Ga", 0.5264, 0.8732, 0.7094], ["O", 0.6933, 0.7019, 0.6667], ["Ga", 0.2107, 0.9198, 0.8578], ["O", 0.2102, 0.2915, 0.822], ["O", 0.0096, 0.8487, 0.6619], ["Ga", 0.8635, 0.3362, 0.9459], ["Ga", 0.504, 0.1311, 0.6807], ["O", 0.4179, 0.6798, 0.7152], ["O", 0.142, 0.017, 0.7966], ["O", 0.3775, 0.988, 0.7751], ["O", 0.1571, 0.3426, 0.6201], ["B", 0.4647, 0.336, 0.7767], ["Ga", 0.2193, 0.3873, 0.7876], ["Ga", 0.0137, 0.1894, 0.6451], ["Ga", 0.1692, 0.5122, 0.6436], ["O", 0.496, 0.5116, 0.9658], ["Ga", 0.5024, 0.3337, 0.6373], ["O", 0.3129, 0.5229, 0.6692], ["O", 0.6813, 0.3256, 0.9638], ["Ga", 0.9599, 0.3773, 0.7439], ["O", 0.6764, 0.1273, 0.8003], ["O", 0.1653, 0.8424, 0.7425], ["O", 0.848, 0.0296, 0.6655], ["O", 0.7688, 0.7323, 0.9183], ["Ga", 0.4785, 0.841, 0.9438], ["O", 0.3347, 0.8341, 0.9179], ["Ga", 0.8415, 0.8533, 0.7401], ["O", 0.9959, 0.5111, 0.6203], ["Ga", 0.5066, 0.6445, 0.6797], ["Ga", 0.2381, 0.5198, 0.7058], ["O", 0.5587, 0.5308, 0.7058]]}, "structure_after_r2scan": {"lattice_angstrom": [[9.228, 5.328, 0.0], [-9.228, 5.328, 0.0], [0.0, 0.0, 46.822]], "sites_fractional": [["Si", 0.9967, 0.4994, 0.5848], ["Si", 0.1659, 0.8332, 0.5845], ["Si", 0.9992, 0.0003, 0.5846], ["Si", 0.1642, 0.3326, 0.5853], ["Si", 0.331, 0.6648, 0.5852], ["Si", 0.3314, 0.1635, 0.585], ["Si", 0.4986, 0.4961, 0.5866], ["Si", 0.6687, 0.8333, 0.5855], ["Si", 0.4987, 0.9944, 0.5856], ["Si", 0.6672, 0.331, 0.5855], ["Si", 0.834, 0.667, 0.5855], ["Si", 0.832, 0.1646, 0.5848], ["C", 0.1647, 0.6656, 0.5717], ["C", 0.334, 0.9986, 0.572], ["C", 0.1664, 0.1666, 0.5721], ["C", 0.3328, 0.4985, 0.5727], ["C", 0.5, 0.83, 0.5721], ["C", 0.4995, 0.3305, 0.5723], ["C", 0.6655, 0.6648, 0.573], ["C", 0.8333, 0.9995, 0.5714], ["C", 0.6649, 0.1636, 0.5724], ["C", 0.8312, 0.4991, 0.572], ["C", 0.9997, 0.8338, 0.5716], ["C", 0.9979, 0.3328, 0.5718], ["Si", 0.1661, 0.6664, 0.5315], ["Si", 0.3338, 0.9998, 0.5316], ["Si", 0.1666, 0.1667, 0.5316], ["Si", 0.3334, 0.4998, 0.5319], ["Si", 0.5001, 0.8325, 0.5317], ["Si", 0.5, 0.3328, 0.5318], ["Si", 0.6662, 0.6662, 0.532], ["Si", 0.8333, 0.9999, 0.5313], ["Si", 0.6661, 0.1659, 0.5317], ["Si", 0.8328, 0.4998, 0.5316], ["Si", 0.9999, 0.8334, 0.5314], ["Si", 0.9995, 0.3333, 0.5315], ["C", 0.1667, 0.5, 0.5182], ["C", 0.3333, 0.8333, 0.5182], ["C", 0.1667, 1.0, 0.5182], ["C", 0.3333, 0.3333, 0.5182], ["C", 0.5, 0.6667, 0.5182], ["C", 0.5, 0.1667, 0.5182], ["C", 0.6667, 0.5, 0.5182], ["C", 0.8333, 0.8333, 0.5182], ["C", 0.6667, 1.0, 0.5182], ["C", 0.8333, 0.3333, 0.5182], ["C", 0.0, 0.6667, 0.5182], ["C", 0.0, 0.1667, 0.5182], ["Si", 0.1667, 0.5, 0.4777], ["Si", 0.3333, 0.8333, 0.4777], ["Si", 0.1667, 1.0, 0.4777], ["Si", 0.3333, 0.3333, 0.4777], ["Si", 0.5, 0.6667, 0.4777], ["Si", 0.5, 0.1667, 0.4777], ["Si", 0.6667, 0.5, 0.4777], ["Si", 0.8333, 0.8333, 0.4777], ["Si", 0.6667, 1.0, 0.4777], ["Si", 0.8333, 0.3333, 0.4777], ["Si", 0.0, 0.6667, 0.4777], ["Si", 0.0, 0.1667, 0.4777], ["C", 0.1667, 0.6667, 0.4643], ["C", 0.3333, 0.0, 0.4643], ["C", 0.1667, 0.1667, 0.4643], ["C", 0.3333, 0.5, 0.4643], ["C", 0.5, 0.8333, 0.4643], ["C", 0.5, 0.3333, 0.4643], ["C", 0.6667, 0.6667, 0.4643], ["C", 0.8333, 0.0, 0.4643], ["C", 0.6667, 0.1667, 0.4643], ["C", 0.8333, 0.5, 0.4643], ["C", 0.0, 0.8333, 0.4643], ["C", 0.0, 0.3333, 0.4643], ["Si", 0.1667, 0.6667, 0.4239], ["Si", 0.3333, 0.0, 0.4239], ["Si", 0.1667, 0.1667, 0.4239], ["Si", 0.3333, 0.5, 0.4239], ["Si", 0.5, 0.8333, 0.4239], ["Si", 0.5, 0.3333, 0.4239], ["Si", 0.6667, 0.6667, 0.4239], ["Si", 0.8333, 0.0, 0.4239], ["Si", 0.6667, 0.1667, 0.4239], ["Si", 0.8333, 0.5, 0.4239], ["Si", 0.0, 0.8333, 0.4239], ["Si", 0.0, 0.3333, 0.4239], ["C", 1.0, 0.5, 0.4106], ["C", 0.1667, 0.8333, 0.4106], ["C", 0.0, 0.0, 0.4106], ["C", 0.1667, 0.3333, 0.4106], ["C", 0.3333, 0.6667, 0.4106], ["C", 0.3333, 0.1667, 0.4106], ["C", 0.5, 0.5, 0.4106], ["C", 0.6667, 0.8333, 0.4106], ["C", 0.5, 1.0, 0.4106], ["C", 0.6667, 0.3333, 0.4106], ["C", 0.8333, 0.6667, 0.4106], ["C", 0.8333, 0.1667, 0.4106], ["Si", 1.0, 0.5, 0.3702], ["Si", 0.1667, 0.8333, 0.3702], ["Si", 0.0, 0.0, 0.3702], ["Si", 0.1667, 0.3333, 0.3702], ["Si", 0.3333, 0.6667, 0.3702], ["Si", 0.3333, 0.1667, 0.3702], ["Si", 0.5, 0.5, 0.3702], ["Si", 0.6667, 0.8333, 0.3702], ["Si", 0.5, 1.0, 0.3702], ["Si", 0.6667, 0.3333, 0.3702], ["Si", 0.8333, 0.6667, 0.3702], ["Si", 0.8333, 0.1667, 0.3702], ["C", 0.1667, 0.6667, 0.3567], ["C", 0.3333, 0.0, 0.3567], ["C", 0.1667, 0.1667, 0.3567], ["C", 0.3333, 0.5, 0.3567], ["C", 0.5, 0.8333, 0.3567], ["C", 0.5, 0.3333, 0.3567], ["C", 0.6667, 0.6667, 0.3567], ["C", 0.8333, 0.0, 0.3567], ["C", 0.6667, 0.1667, 0.3567], ["C", 0.8333, 0.5, 0.3567], ["C", 0.0, 0.8333, 0.3567], ["C", 0.0, 0.3333, 0.3567], ["H", 0.1667, 0.6667, 0.3339], ["H", 0.3333, 0.0, 0.3339], ["H", 0.1667, 0.1667, 0.3339], ["H", 0.3333, 0.5, 0.3339], ["H", 0.5, 0.8333, 0.3339], ["H", 0.5, 0.3333, 0.3339], ["H", 0.6667, 0.6667, 0.3339], ["H", 0.8333, 0.0, 0.3339], ["H", 0.6667, 0.1667, 0.3339], ["H", 0.8333, 0.5, 0.3339], ["H", 0.0, 0.8333, 0.3339], ["H", 0.0, 0.3333, 0.3339], ["Si", 0.0025, 0.5005, 0.0001], ["Si", 0.1599, 0.8279, 0.9986], ["Si", 0.0039, 0.0046, 1.0], ["Si", 0.171, 0.3374, 0.9995], ["Si", 0.3305, 0.6673, 0.0005], ["Si", 0.3371, 0.1702, 0.0002], ["Si", 0.5013, 0.5048, 0.0001], ["Si", 0.663, 0.8326, 0.9988], ["Si", 0.5008, 1.0, 0.0005], ["Si", 0.6703, 0.3336, 1.0], ["Si", 0.8299, 0.6661, 0.0014], ["Si", 0.835, 0.1665, 0.9997], ["C", 0.165, 0.6669, 0.0136], ["C", 0.3309, 0.9983, 0.0118], ["C", 0.1705, 0.1696, 0.0133], ["C", 0.3348, 0.5033, 0.0138], ["C", 0.4986, 0.8342, 0.0135], ["C", 0.5038, 0.3365, 0.0129], ["C", 0.6656, 0.6689, 0.0138], ["C", 0.8336, 0.9992, 0.0123], ["C", 0.6668, 0.1661, 0.0136], ["C", 0.8348, 0.4996, 0.0133], ["C", 0.9996, 0.835, 0.0131], ["C", 0.0019, 0.3339, 0.0132], ["Si", 0.166, 0.6665, 0.0538], ["Si", 0.3323, 0.9992, 0.0532], ["Si", 0.1675, 0.1673, 0.0536], ["Si", 0.3335, 0.5007, 0.0537], ["Si", 0.4999, 0.8334, 0.0537], ["Si", 0.501, 0.3341, 0.0536], ["Si", 0.666, 0.6672, 0.0538], ["Si", 0.8331, 0.9994, 0.0532], ["Si", 0.6667, 0.1664, 0.0537], ["Si", 0.8334, 0.4992, 0.0537], ["Si", 0.0002, 0.8338, 0.0535], ["Si", 0.0005, 0.3335, 0.0535], ["C", 0.1667, 0.5, 0.0671], ["C", 0.3333, 0.8333, 0.0671], ["C", 0.1667, 1.0, 0.0671], ["C", 0.3333, 0.3333, 0.0671], ["C", 0.5, 0.6667, 0.0671], ["C", 0.5, 0.1667, 0.0671], ["C", 0.6667, 0.5, 0.0671], ["C", 0.8333, 0.8333, 0.0671], ["C", 0.6667, 1.0, 0.0671], ["C", 0.8333, 0.3333, 0.0671], ["C", 0.0, 0.6667, 0.0671], ["C", 0.0, 0.1667, 0.0671], ["Si", 0.1667, 0.5, 0.1076], ["Si", 0.3333, 0.8333, 0.1076], ["Si", 0.1667, 1.0, 0.1076], ["Si", 0.3333, 0.3333, 0.1076], ["Si", 0.5, 0.6667, 0.1076], ["Si", 0.5, 0.1667, 0.1076], ["Si", 0.6667, 0.5, 0.1076], ["Si", 0.8333, 0.8333, 0.1076], ["Si", 0.6667, 1.0, 0.1076], ["Si", 0.8333, 0.3333, 0.1076], ["Si", 0.0, 0.6667, 0.1076], ["Si", 0.0, 0.1667, 0.1076], ["C", 0.1667, 0.6667, 0.121], ["C", 0.3333, 0.0, 0.121], ["C", 0.1667, 0.1667, 0.121], ["C", 0.3333, 0.5, 0.121], ["C", 0.5, 0.8333, 0.121], ["C", 0.5, 0.3333, 0.121], ["C", 0.6667, 0.6667, 0.121], ["C", 0.8333, 0.0, 0.121], ["C", 0.6667, 0.1667, 0.121], ["C", 0.8333, 0.5, 0.121], ["C", 0.0, 0.8333, 0.121], ["C", 0.0, 0.3333, 0.121], ["Si", 0.1667, 0.6667, 0.1613], ["Si", 0.3333, 0.0, 0.1613], ["Si", 0.1667, 0.1667, 0.1613], ["Si", 0.3333, 0.5, 0.1613], ["Si", 0.5, 0.8333, 0.1613], ["Si", 0.5, 0.3333, 0.1613], ["Si", 0.6667, 0.6667, 0.1613], ["Si", 0.8333, 0.0, 0.1613], ["Si", 0.6667, 0.1667, 0.1613], ["Si", 0.8333, 0.5, 0.1613], ["Si", 0.0, 0.8333, 0.1613], ["Si", 0.0, 0.3333, 0.1613], ["C", 1.0, 0.5, 0.1747], ["C", 0.1667, 0.8333, 0.1747], ["C", 0.0, 0.0, 0.1747], ["C", 0.1667, 0.3333, 0.1747], ["C", 0.3333, 0.6667, 0.1747], ["C", 0.3333, 0.1667, 0.1747], ["C", 0.5, 0.5, 0.1747], ["C", 0.6667, 0.8333, 0.1747], ["C", 0.5, 1.0, 0.1747], ["C", 0.6667, 0.3333, 0.1747], ["C", 0.8333, 0.6667, 0.1747], ["C", 0.8333, 0.1667, 0.1747], ["Si", 1.0, 0.5, 0.2151], ["Si", 0.1667, 0.8333, 0.2151], ["Si", 0.0, 0.0, 0.2151], ["Si", 0.1667, 0.3333, 0.2151], ["Si", 0.3333, 0.6667, 0.2151], ["Si", 0.3333, 0.1667, 0.2151], ["Si", 0.5, 0.5, 0.2151], ["Si", 0.6667, 0.8333, 0.2151], ["Si", 0.5, 1.0, 0.2151], ["Si", 0.6667, 0.3333, 0.2151], ["Si", 0.8333, 0.6667, 0.2151], ["Si", 0.8333, 0.1667, 0.2151], ["C", 0.1667, 0.6667, 0.2286], ["C", 0.3333, 0.0, 0.2286], ["C", 0.1667, 0.1667, 0.2286], ["C", 0.3333, 0.5, 0.2286], ["C", 0.5, 0.8333, 0.2286], ["C", 0.5, 0.3333, 0.2286], ["C", 0.6667, 0.6667, 0.2286], ["C", 0.8333, 0.0, 0.2286], ["C", 0.6667, 0.1667, 0.2286], ["C", 0.8333, 0.5, 0.2286], ["C", 0.0, 0.8333, 0.2286], ["C", 0.0, 0.3333, 0.2286], ["H", 0.1667, 0.6667, 0.2514], ["H", 0.3333, 0.0, 0.2514], ["H", 0.1667, 0.1667, 0.2514], ["H", 0.3333, 0.5, 0.2514], ["H", 0.5, 0.8333, 0.2514], ["H", 0.5, 0.3333, 0.2514], ["H", 0.6667, 0.6667, 0.2514], ["H", 0.8333, 0.0, 0.2514], ["H", 0.6667, 0.1667, 0.2514], ["H", 0.8333, 0.5, 0.2514], ["H", 0.0, 0.8333, 0.2514], ["H", 0.0, 0.3333, 0.2514], ["O", 0.3209, 0.9761, 0.6646], ["O", 0.8683, 0.959, 0.8261], ["O", 0.2319, 0.3324, 0.7176], ["O", 0.3214, 0.6794, 0.9655], ["Ga", 0.3098, 0.3188, 0.9428], ["O", 0.6652, 0.3274, 0.6211], ["O", 0.0202, 0.0156, 0.9652], ["O", 0.3673, 0.3775, 0.7715], ["O", 0.8367, 0.504, 0.6688], ["O", 0.4603, 0.318, 0.8547], ["O", 0.8678, 0.3213, 0.9092], ["Ga", 0.1659, 0.8463, 0.7832], ["Ga", 0.9567, 0.7415, 0.9421], ["O", 0.4546, 0.422, 0.9154], ["Ga", 0.9338, 0.9122, 0.7939], ["O", 0.141, 0.1395, 0.6666], ["B", 0.0639, 0.0432, 0.9373], ["Ga", 0.1452, 0.1367, 0.7059], ["O", 0.476, 0.0028, 0.7141], ["Ga", 0.5319, 0.3384, 0.8915], ["O", 0.6888, 0.8701, 0.7175], ["Ga", 0.9922, 0.6651, 0.6466], ["O", 0.8295, 0.9171, 0.8861], ["O", 0.9859, 0.7734, 0.8595], ["Ga", 0.1698, 0.6557, 0.9367], ["O", 0.9929, 0.334, 0.6621], ["O", 0.0015, 0.6463, 0.9154], ["O", 0.6698, 0.1471, 0.6657], ["O", 0.2464, 0.7464, 0.8594], ["O", 0.1612, 0.0436, 0.8607], ["O", 0.047, 0.3094, 0.7686], ["O", 0.4957, 0.4786, 0.6213], ["O", 0.0006, 0.0066, 0.6203], ["O", 0.1907, 0.5342, 0.9086], ["O", 0.6365, 0.8223, 0.9644], ["O", 0.5984, 0.6273, 0.8281], ["O", 0.5041, 0.8336, 0.6678], ["Ga", 0.5057, 0.1628, 0.9463], ["Ga", 0.9973, 0.6377, 0.7293], ["Ga", 0.9062, 0.5959, 0.88], ["O", 0.9814, 0.4957, 0.8605], ["Ga", 0.1275, 0.5987, 0.8346], ["O", 0.3043, 0.1314, 0.7198], ["O", 0.8928, 0.4882, 0.7559], ["B", 0.5179, 0.6866, 0.8383], ["O", 0.4219, 0.6249, 0.8603], ["O", 0.9704, 0.0063, 0.7216], ["O", 0.4975, 0.9733, 0.6207], ["O", 0.3173, 0.6625, 0.6202], ["Ga", 0.33, 0.8208, 0.6453], ["Ga", 0.6944, 0.9426, 0.8059], ["O", 0.1855, 0.3464, 0.9653], ["O", 0.1581, 0.664, 0.6618], ["O", 0.8143, 0.6564, 0.9673], ["O", 0.8359, 0.1712, 0.9652], ["Ga", 0.8332, 0.8303, 0.645], ["Ga", 0.3071, 0.1712, 0.8342], ["Ga", 0.87, 0.5705, 0.7889], ["Ga", 0.6267, 0.4827, 0.8395], ["Ga", 0.4167, 0.3511, 0.7267], ["B", 0.1557, 0.3441, 0.8395], ["Ga", 0.3551, 0.6914, 0.8894], ["O", 0.8475, 0.6792, 0.6204], ["O", 0.7432, 0.4619, 0.8145], ["O", 0.1337, 0.8015, 0.9633], ["B", 0.8455, 0.8451, 0.9075], ["O", 0.1632, 0.1582, 0.9239], ["O", 0.441, 0.2328, 0.8002], ["O", 0.5342, 0.8076, 0.8241], ["O", 0.5257, 0.3123, 0.7527], ["O", 0.1756, 0.4614, 0.822], ["Ga", 0.3274, 0.9885, 0.7367], ["O", 0.8281, 0.1584, 0.6202], ["O", 0.5138, 0.181, 0.909], ["O", 0.1695, 0.8394, 0.6198], ["O", 0.3585, 0.1849, 0.9645], ["O", 0.0963, 0.3046, 0.865], ["Ga", 0.1713, 0.9984, 0.6467], ["Ga", 0.6633, 0.991, 0.6438], ["Ga", 0.031, 0.3975, 0.8886], ["O", 0.8524, 0.6807, 0.7172], ["O", 0.0751, 0.6705, 0.8028], ["O", 0.3512, 0.016, 0.833], ["Ga", 0.8166, 0.33, 0.6518], ["O", 0.0052, 0.5002, 0.9642], ["Ga", 0.7207, 0.5612, 0.6892], ["O", 0.986, 0.9089, 0.9214], ["O", 0.708, 0.4923, 0.8764], ["O", 0.3305, 0.1608, 0.6207], ["O", 0.6873, 0.8488, 0.6208], ["Ga", 0.4881, 0.0762, 0.8037], ["O", 0.5011, 0.0016, 0.9642], ["O", 0.8884, 0.7415, 0.7729], ["O", 0.8343, 0.2075, 0.7193], ["O", 0.5141, 0.294, 0.6746], ["O", 0.7906, 0.918, 0.7723], ["O", 0.0721, 0.5131, 0.7189], ["Ga", 0.5755, 0.6119, 0.9317], ["Ga", 0.8353, 0.0527, 0.7058], ["Ga", 0.959, 0.9427, 0.8584], ["O", 0.5095, 0.7231, 0.9155], ["Ga", 0.5116, 0.853, 0.7091], ["O", 0.6809, 0.6838, 0.6667], ["Ga", 0.1984, 0.8884, 0.8573], ["O", 0.1977, 0.2613, 0.8227], ["O", 0.9994, 0.8345, 0.6622], ["Ga", 0.8582, 0.3293, 0.9466], ["Ga", 0.4941, 0.1156, 0.6806], ["O", 0.4006, 0.6603, 0.7148], ["O", 0.1263, 0.9846, 0.7957], ["O", 0.3642, 0.9595, 0.774], ["O", 0.1502, 0.3325, 0.6203], ["B", 0.4495, 0.3084, 0.7761], ["Ga", 0.2031, 0.3576, 0.7883], ["Ga", 0.0055, 0.1757, 0.6449], ["Ga", 0.1593, 0.4992, 0.6433], ["O", 0.4939, 0.5036, 0.9652], ["Ga", 0.4961, 0.3233, 0.6373], ["O", 0.3001, 0.504, 0.6689], ["O", 0.6773, 0.319, 0.9639], ["Ga", 0.9463, 0.3507, 0.7436], ["O", 0.6612, 0.0919, 0.8008], ["O", 0.1489, 0.8132, 0.742], ["O", 0.8367, 0.0114, 0.6652], ["O", 0.7628, 0.7067, 0.9168], ["Ga", 0.4809, 0.8278, 0.944], ["O", 0.3337, 0.8154, 0.9177], ["Ga", 0.823, 0.823, 0.7395], ["O", 0.9901, 0.5014, 0.6204], ["Ga", 0.4931, 0.6275, 0.6791], ["Ga", 0.2237, 0.4975, 0.7054], ["O", 0.5415, 0.5109, 0.7057]]}, "definitions": "The barrier for holes is the channel's valence edge less the insulator's, and that for electrons is the insulator's conduction edge less the channel's. By our own rule, the glass's valence edge passes over one filled level for every 20 anions, which in oxides usually puts it 0.2 to 0.7 eV under the highest, and with nitrogen can put it further. Its conduction edge passes over up to as many empty levels that are spread over fewer than ten atoms.", "run_times": ["r²SCAN and HSE06 on the channel's crystal (8 atoms): 8 s on 16 vCPUs (Intel Xeon).", "melt, quench and vibrations of the glass with PET-MAD, 6 runs (125 atoms): 2,130 to 3,550 s each on 4 vCPUs (AMD EPYC).", "r²SCAN relaxation of the glass in the DFT code, 6 runs (125 atoms): 171 to 814 s each on 16 vCPUs (AMD EPYC, Intel Xeon).", "levels of the glass in the DFT code, once with HSE06 and twice with dielectric-dependent PBE0, 6 runs (125 atoms): 427 to 790 s each on 16 vCPUs (AMD EPYC, Intel Xeon).", "melt and quench of the insulator on the channel with PET-MAD, 10 runs (300 atoms): 989 to 1,889 s each on 16 vCPUs (AMD EPYC).", "r²SCAN relaxation of the stack in the DFT code, 10 runs (396 atoms): 195 to 596 s each on 16 vCPUs (AMD EPYC, Intel Xeon)."]}